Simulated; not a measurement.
{"formula": "La4Zr3O12", "space_group": "P-1", "property": "spin–orbit splittings at the band edges", "method": {"name": "r²SCAN with spin–orbit coupling", "program": "dft", "known_error": "In our tests on 11 semiconductors with no atom heavier than tellurium, r²SCAN's split-off energies were typically 5% under the measured ones (in Carrier and Wei, arXiv:cond-mat/0403409), while its gaps are usually too narrow, and its spin splittings have had only one test against measurement (Sakano et al., arXiv:1205.3005)."}, "notes": ["The bands, and so the gap, were made self-consistent with spin–orbit coupling, with no atom moved.", "The crystal has an inversion, which with time reversal keeps every level twofold, so no band's spins are split.", "Coordinates of k are in the reciprocal axes of the conventional cell.", "The remaining notes are on the crystal's structure and ground state.", "The gap in r²SCAN is typically 20 to 30% too narrow, by our tests."], "caution": "The crystal's structure or ground state is in some doubt; see the notes after the results.", "structure": {"cell": {"a": 6.545, "b": 6.63, "c": 6.857, "alpha": 99.54, "beta": 97.06, "gamma": 100.71}, "sites": [["La", "2i", 0.2941, 0.136, 0.6012], ["La", "2i", 0.3801, 0.701, 0.8709], ["Zr", "1a", 0, 0, 0], ["Zr", "2i", 0.1546, 0.5958, 0.3372], ["O", "2i", 0.006, 0.3111, 0.1427], ["O", "2i", 0.0802, 0.8875, 0.2807], ["O", "2i", 0.1611, 0.4363, 0.5769], ["O", "2i", 0.3059, 0.0599, 0.9381], ["O", "2i", 0.3943, 0.8056, 0.5568], ["O", "2i", 0.4107, 0.5849, 0.1891]], "relaxed_in": "r²SCAN", "starting_structure": "a guess, made by putting other elements into another crystal's structure, and relaxing or resizing it with learned potentials"}, "values": {"r²SCAN_gap_without_the_coupling_eV": 4.37, "r²SCAN_gap_with_the_coupling_eV": 4.37, "valence_top_at": "near k = (−0.37, 0.25, 0.5)", "conduction_bottom_at": "Γ", "valence_spin_splitting_meV": 0, "valence_spin_splitting_coefficient_α_eV_Å": 0, "conduction_spin_splitting_meV": 0, "conduction_spin_splitting_coefficient_α_eV_Å": 0}, "ground_state": {"method": "r²SCAN", "program": "dft", "energy_above_hull_meV_per_atom": 41, "magnetic_order": "none"}, "notes_on_the_results": {"notes": ["Without the coupling, neither edge is a threefold level that lies clear of the other bands, so no split-off energy is given.", "The remaining notes are on the crystal's structure and ground state.", "Learned potentials relaxed some other structures of this formula and put them higher, and DFT didn't calculate them, so one may still be lower."]}, "run_times": {"this_property": ["r²SCAN+SOC single point with band energies (19 atoms, 36 k-points, with a search for the band edges): 14 min on 16 vCPUs (Intel Xeon)."]}}